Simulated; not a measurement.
{"formula": "Sc3ZnO", "space_group": "P6_3/m", "property": "electric field gradients and quadrupole couplings", "method": {"name": "r²SCAN", "program": "dft", "known_error": "In our tests on 74 crystals, none a known magnet or with a U, 83 quadrupole couplings lay typically 10% from the measured ones, but small ones can be far off, and in four salts with nearly degenerate d orbitals Fe's Mössbauer splittings were mostly 1.6 to 3 times too large."}, "notes": ["The gradients are for atoms at rest. Vzz is the tensor's principal value of largest size. A coupling is the size of eQVzz/h, for the isotope's tabulated quadrupole moment Q (Stone, IAEA, INDC(NDS)-0833, 2021).", "The gradients are those of the magnetic state, whose order, uneven filling of the orbitals or slight distortion can give a site a gradient or an asymmetry that the structure's symmetry forbids. Where it makes a site's atoms differ, the largest is given. An NQR line leaves out the hyperfine field of that order, which would split it.", "The remaining notes are on the crystal's structure and ground state.", "r²SCAN can give a metal moments that are too large, or that the real one lacks, and can choose the wrong order."], "caution": "Some of these results are doubtful; see the notes after them.", "structure": {"cell": {"a": 6.107, "c": 5.167}, "sites": [["Sc", "6h", 0.3364, 0.1336, 0.25], ["Zn", "2c", "1/3", "2/3", 0.25], ["O", "2b", 0, 0, 0]], "relaxed_in": "r²SCAN", "starting_structure": "a calculated one from the Alexandria database"}, "values": {"sites": {"Sc": {"Vzz_1e21_V_per_m2": -1.95, "asymmetry": 0.35, "Vzz_axis": "at right angles to c", "isotope": "45Sc", "quadrupole_coupling_size_MHz": 10.4, "highest_NQR_line_MHz": 2.19}, "Zn": {"Vzz_1e21_V_per_m2": -0.29, "asymmetry": 0.0, "isotope": "67Zn", "quadrupole_coupling_size_MHz": 0.844, "highest_NQR_line_MHz": 0.253}, "O": {"Vzz_1e21_V_per_m2": -2.92, "asymmetry": 0.0, "isotope": "17O", "quadrupole_coupling_size_MHz": 1.81, "highest_NQR_line_MHz": 0.542}}}, "ground_state": {"method": "r²SCAN", "program": "dft", "energy_above_hull_meV_per_atom": 62, "magnetic_order": "ferromagnetic", "kind_of_order_is_decided_in_this_method": false}, "notes_on_the_results": {"notes": ["At Zn and O, a coarser mesh of k-points may change the gradient by up to a quarter, or by 0.04 × 10²¹ V/m² where it is small.", "The remaining notes are on the crystal's structure and ground state.", "The crystal lies 62 meV per atom above another structure of this formula, one from OQMD in space group Pm-3m.", "The magnetic order is undecided, since a rougher run with opposed spins, which are slight within the atomic spheres, ended near or below parallel spins and wasn't followed up."]}, "run_times": {"this_property": ["r²SCAN single point with electric field gradients, 2 runs (10 atoms, spin-polarised): 32 s (1,296 k-points) and 54 s (3,136 k-points) on 16 vCPUs (AMD EPYC)."]}}